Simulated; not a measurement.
{"formula": "VRhP", "space_group": "Pnma", "property": "altermagnetism and spin splitting", "method": {"name": "r²SCAN", "program": "dft", "known_error": "Its classing of a given order agreed with a second analysis for all 137 antiferromagnets in our tests, so it is as sure as the calculated order and structure."}, "notes": ["The remaining notes are on the crystal's structure and ground state.", "r²SCAN can choose the wrong magnetic order, or give one to a crystal that really has none."], "caution": "The crystal's structure or ground state is in some doubt; see the notes after the results.", "structure": {"cell": {"a": 6.113, "b": 3.723, "c": 6.997}, "sites": [["V", "4c", 0.0283, 0.25, 0.1699], ["Rh", "4c", 0.1456, 0.25, 0.5655], ["P", "4c", 0.257, 0.25, 0.8771]], "relaxed_in": "r²SCAN", "starting_structure": "a calculated one, made by putting other elements into a structure from the Materials Project or the Crystallography Open Database and relaxing it with the learned potential PET-OMat"}, "values": {"is_altermagnet": false, "largest_spin_moment_within_a_sphere_μB": 1.66, "best_other_order_less_best_altermagnet_meV_per_magnetic_atom": -89}, "ground_state": {"method": "r²SCAN", "program": "dft", "energy_above_hull_meV_per_atom": 0, "magnetic_order": "antiferromagnetic"}, "notes_on_the_results": {"notes": ["In the calculated order, spins are opposed in all of the V–V pairs at 3.04 Å and in all at 3.26 Å. The real crystal's pattern can be another.", "It isn't an altermagnet, since an inversion takes one spin's atoms to the other's, which makes the two spins' bands the same at every k-point. Of the orders that were searched, the best altermagnet lies 89 meV per V higher. That compares the best order of each sort on the structure and k-points of the search's rougher runs, and so leaves out what each gains by relaxing.", "The remaining notes are on the crystal's structure and ground state.", "Calculated moments can open a gap as narrow as this crystal's in one that is really a metal, as r²SCAN's do in TaSe₂, though a real gap may also be wider."]}}